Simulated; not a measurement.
{"formula": "Nb2O5", "space_group": "C2/c", "property": "a dopant's or impurity's charge states, levels and formation energy", "of": {"defect": "interstitial Au"}, "series": ["Guests between the atoms in Nb2O5 (C2/c)", "Au between the atoms in different crystals"], "results": {"r²SCAN": {"method": {"name": "r²SCAN supercell at one k-point, searched from several starting structures in PBEsol, corrected for its size, and set against HSE06's band edges, with the energies of the states that are stable or nearly so from a larger supercell of 168 atoms", "program": "VASP 6.6.1 for the supercells and the alignment of the band edges, and our DFT code for the host's permittivities, gap in HSE06 and competing phases, with our own scripts for the search, the relaxations and the size correction", "known_error": "As it's run here, against 10 measured levels of interstitials (all in Si or Ge), this method was 0.08 eV off on average, or 7% of the gap (18% at worst), where guessing mid-gap is 27% off. Any that it didn't find in the gap (2) count as at its edge. That passed our mark. As it's run here, against 33 measured levels of 4d and 5d metals on a site (21 in Si or Ge), this method was 0.18 eV off on average, or 14% of the gap (35% at worst), and mostly too high, where guessing mid-gap is 26% off. Any that it didn't find in the gap (5) count as at its edge. That passed our mark. The tests of the method as it's run here weren't blind: the calculation, and our rules for which values count, were refined after results on those cases had been seen, though nothing was fitted to them. Formation energies were checked only for 8 interstitial 3d metals in Si, and were 0.43 eV (16%) from measured ones on average, and mostly too low.", "formation_energies": "They are VASP's, all lowered by 0.16 eV, which is our DFT code's difference from it on single points at a charge of +1, each with its own elements. That is because VASP's PAW files here are lighter. At a charge of +5 the shifted energy still lies about 0.10 eV below our DFT code's."}, "values": {"host_band_gap_in_HSE06_eV": 4.06, "stable_charges": [5, 3, 1], "further_charges_may_be_stable": true, "transition_levels": [{"charges": "+5/+3", "above_valence_band_eV": 1.49, "below_conduction_band_eV": 2.57}, {"charges": "+3/+1", "above_valence_band_eV": 1.85, "below_conduction_band_eV": 2.21}], "formation_energy_with_fermi_level_at_valence_band_top_eV": {"+5": -6.39, "+4": -4.8, "+3": -3.4, "+2": -1.19, "+1": 0.3}, "formation_energy_with_fermi_level_in_mid_gap_eV": 2.34, "growth_for_these_energies": {"favours_the_defect": "most", "chemical_potentials_from_elements_at_0_K_eV": {"Au": 0.0}, "in_equilibrium_with": ["elemental Au"]}, "capture_of_a_carrier": {"charge_before": 2, "captures": "hole", "zero_phonon_line_eV": 2.22, "relaxation_energy_eV": 1.22, "mean_phonon_energy_meV": 49, "huang_rhys_factor": 24.9, "classical_barrier_to_nonradiative_capture_eV": 0.21, "emission_peak_if_radiative_eV": 1.0, "emission_width_at_300_K_eV": 0.67}}, "bader_charges": {"method": "Bader's partition of r²SCAN's density in our DFT code, on VASP's structures and spins, in units of e. They are usually much smaller than formal charges.", "by_the_cell's_charge": {"+5": {"guest": 1.73, "nearest_neighbours": [{"element": "O", "count": 6, "mean_charge": -1.02, "in_the_perfect_crystal": -1.12}]}, "+3": {"guest": 1.21, "nearest_neighbours": [{"element": "O", "count": 5, "mean_charge": -1.06, "in_the_perfect_crystal": -1.1}]}, "+1": {"guest": 0.55, "nearest_neighbours": [{"element": "O", "count": 3, "mean_charge": -1.08, "in_the_perfect_crystal": -1.09}]}}}, "second_code": {"method": "Our DFT code repeated the stable states in r²SCAN as single points on VASP's structures and spins, with its own PAW files and its own energies of the elements. It then searched each for a lower electronic state, with the spin free and the atoms held. The structures, the band edges, any change in a larger supercell and any hydrogen-like estimate are taken from the first calculation, so those aren't checked.", "levels_above_valence_band": {"(+5/+3)": {"VASP_eV": 1.49, "dft_eV": 1.45, "difference_as_percent_of_the_gap": -1.0}, "(+3/+1)": {"VASP_eV": 1.85, "dft_eV": 1.85, "difference_as_percent_of_the_gap": -0.2}}, "formation_energy_from_the_elements_in_mid_gap": {"VASP_eV": 2.5, "dft_eV": 2.34, "difference_as_percent": -6.4}, "search_by_charge": {"+5": "It found no state more than 0.05 eV lower.", "+3": "It found no state more than 0.05 eV lower.", "+1": "It found no state more than 0.05 eV lower."}}, "g0w0": {"method": "Our DFT code ran G₀W₀ from r²SCAN, without spin–orbit coupling, on the host's own cell, with a k-mesh of 3×3×3, and on the defect's closed shells, with the supercell's 70 sites and one k-point. A closed shell's quasiparticle gives the level with the atoms held, and our own code corrects that for the cell's size, taking its charge as a point. VASP's energy of the relaxation that follows is added where an electron leaves, and subtracted where one arrives. A level that takes several electrons at once is the mean of its steps. These levels weren't converged in the cell's size or checked against measurements, and a d or f level can depend strongly on the functional from which G₀W₀ starts.", "host's_gap_eV": 4.08, "levels": {"(+5/+3)": {"r²SCAN's_level_as_percent_of_HSE06's_gap": 37, "G₀W₀'s_level_above_its_valence_band_eV": 1.21, "as_percent_of_its_gap": 30, "steps": [{"from_charge": 5, "to_charge": 4, "G₀W₀'s_level_with_the_atoms_held_eV": 2.61, "r²SCAN's_relaxation_energy_eV": 0.99, "change_in_a_larger_supercell_eV": -0.25}, {"from_charge": 3, "to_charge": 4, "G₀W₀'s_level_with_the_atoms_held_eV": 0.23, "r²SCAN's_relaxation_energy_eV": 1.01, "change_in_a_larger_supercell_eV": -0.18}]}, "(+3/+1)": {"r²SCAN's_level_as_percent_of_HSE06's_gap": 46, "G₀W₀'s_level_above_its_valence_band_eV": 1.63, "as_percent_of_its_gap": 40, "steps": [{"from_charge": 3, "to_charge": 2, "G₀W₀'s_level_with_the_atoms_held_eV": 3.12, "r²SCAN's_relaxation_energy_eV": 0.97, "change_in_a_larger_supercell_eV": -0.08}, {"from_charge": 1, "to_charge": 2, "G₀W₀'s_level_with_the_atoms_held_eV": 0.45, "r²SCAN's_relaxation_energy_eV": 0.69, "change_in_a_larger_supercell_eV": 0.05}]}}}}, "HSE06": {"method": {"name": "HSE06 supercell at one k-point, with the atoms relaxed from where r²SCAN left them after a search in PBEsol, and corrected for its size, with r²SCAN's changes of energy in a larger supercell of 168 atoms", "program": "Our DFT code, after the semilocal runs in VASP 6.6.1, with our own scripts for the search, the relaxations and the size correction", "known_error": "As it's run here, against 9 measured levels of interstitials (all in Si or Ge), this method was 0.13 eV off on average, or 12% of the gap (28% at worst), where guessing mid-gap is 26% off. Any that it didn't find in the gap (2) count as at its edge. That missed our pass mark, since it lacked over a fifth of the levels. It gave no value for 1 more. As it's run here, against 33 measured levels of 4d and 5d metals on a site (21 in Si or Ge), this method was 0.12 eV off on average, or 10% of the gap (32% at worst), and mostly too high, where guessing mid-gap is 26% off. Any that it didn't find in the gap (6) count as at its edge. That passed our mark. The tests of the method as it's run here weren't blind: the calculation, and our rules for which values count, were refined after results on those cases had been seen, though nothing was fitted to them."}, "values": {"host_band_gap_eV": 4.08, "stable_charges": null, "transition_levels": [{"charges": "+5/+3", "above_valence_band_eV": 1.32, "below_conduction_band_eV": 2.76}, {"charges": "+3/+1", "above_valence_band_eV": 1.84, "below_conduction_band_eV": 2.24}, {"charges": "+1/0", "above_valence_band_eV": null, "below_conduction_band_eV": null}]}}, "DD-RSH-CAM": {"method": {"name": "DD-RSH-CAM supercell at one k-point, with the atoms relaxed from where r²SCAN left them after a search in PBEsol, and corrected for its size, with r²SCAN's changes of energy in a larger supercell of 168 atoms", "program": "Our DFT code, after the semilocal runs in VASP 6.6.1, with our own scripts for the search, the relaxations and the size correction", "known_error": "As it's run here, against 9 measured levels of interstitials (all in Si or Ge), this method was 0.23 eV off on average, or 20% of the gap (54% at worst), and mostly too high, where guessing mid-gap is 26% off. Any that it didn't find in the gap (2) count as at its edge. That missed our pass mark, since it lacked over a fifth of the levels. It gave no value for 1 more. As it's run here, against 31 measured levels of 4d and 5d metals on a site (21 in Si or Ge), this method was 0.17 eV off on average, or 13% of the gap (32% at worst), and mostly too high, where guessing mid-gap is 25% off. Any that it didn't find in the gap (6) count as at its edge. That passed our mark. It gave no value for 2 more. The tests of the method as it's run here weren't blind: the calculation, and our rules for which values count, were refined after results on those cases had been seen, though nothing was fitted to them."}, "values": {"host_band_gap_eV": 4.82, "stable_charges": null, "transition_levels": [{"charges": "+5/+3", "above_valence_band_eV": 1.73, "below_conduction_band_eV": 3.09}, {"charges": "+3/+1", "above_valence_band_eV": 2.28, "below_conduction_band_eV": 2.54}, {"charges": "+1/0", "above_valence_band_eV": null, "below_conduction_band_eV": null}]}}}, "agreement": "This defect has no settled list of stable charges in HSE06 or DD-RSH-CAM, so the functionals aren't compared on those, or on whether it has donor or acceptor levels. Of the levels that can be compared, (+5/+3) differs most: r²SCAN, HSE06 and DD-RSH-CAM put it 37%, 32% and 36% of the way up their gaps, and differ by 5% of the gap. Levels that aren't settled in HSE06 and DD-RSH-CAM are left out of this comparison, and may differ more. These results aren't independent: the hybrids start from r²SCAN's structures and spins, or from each other's, and try no other charge, and r²SCAN takes HSE06's band edges.", "formation_energy_from_the_elements_in_mid_gap": {"about": "The guest comes from its element at 0 K, and any atom that it replaces returns to its own, so no compound limits their chemical potentials. The Fermi level is in the middle of HSE06's gap, and each method has its own lowest charge there. The elements have r²SCAN's structures and magnetic orders in each method, but for weak moments and moves worth under 0.05 eV, and any change that r²SCAN found in a larger supercell is added in each. Unless it's noted otherwise, the r²SCAN and rev-vdW-DF2 values are VASP's, shifted by our DFT code's difference from it on single points in r²SCAN. The HSE06 value comes from the same code and supercells as its levels, with no dispersion forces. The rev-vdW-DF2 value comes from single points in VASP on r²SCAN's structures and spins, at each charge within 0.5 eV of the lowest in r²SCAN. HSE06's and rev-vdW-DF2's formation energies haven't been checked against measurements.", "r²SCAN": {"program": "VASP, shifted towards our DFT code", "charge": 1, "energy_eV": 2.34}, "HSE06": {"no_value": "It isn't settled in this method."}, "rev-vdW-DF2": {"program": "VASP, shifted towards our DFT code", "charge": 1, "energy_eV": 2.32}, "agreement": {"on_the_sign": "they agree", "spread_eV": 0.02, "spread_as_percent_of_the_mean_size": 1}}, "explaining_quantities": {"about": "These are for the first supercell, and the charges that came out stable, except those whose energy is only an estimate. Each functional relaxes from the last one's structure, and stops once it's predicted to gain under 8 meV more (16 in r²SCAN, after its first step), so distances may be a few hundredths of an Å off its own minimum, or still the last one's. One k-point can split bonds that should be equal, by as much as 6% for a soft centre in a narrow gap, and so a splitting of that size doesn't show a real distortion. A guest's move off its site may be false too. Orbitals are Kohn–Sham ones at the supercell's one k-point, which misses the band edges, and count from that functional's own valence-band top with no correction for the cell's charge, so they aren't transition levels. The nearest atoms needn't all be bonded.", "host_band_edges_on_r²SCAN's_structure_with_the_mean_potentials_aligned": {"r²SCAN": {"valence_band_top_eV": 0.0, "conduction_band_bottom_eV": 3.01}, "HSE06": {"valence_band_top_eV": -0.7, "conduction_band_bottom_eV": 3.36}}, "host_static_permittivity_in_r²SCAN_principal_values": [17.1, 30.3, 58.0], "r²SCAN": {"moments_and_shares": "within VASP's atomic spheres", "by_charge": {"+5": {"nearest_atoms_Å": {"O": [1.96, 1.99, 1.99, 1.99, 1.99, 2.02]}, "largest_move_of_a_host_atom_Å": 0.39, "the_cell's_moment_μB": 0, "highest_filled_orbital": {"eV": -0.1, "percent_on_the_guest": 2}, "lowest_empty_orbital": {"eV": 2.04, "percent_on_the_guest": 37}}, "+3": {"nearest_atoms_Å": {"O": [1.98, 1.99, 2.0, 2.04, 2.4]}, "largest_move_of_a_host_atom_Å": 0.3, "the_cell's_moment_μB": 0, "highest_filled_orbital": {"eV": 0.6, "percent_on_the_guest": 34}, "lowest_empty_orbital": {"eV": 2.35, "percent_on_the_guest": 38}}, "+1": {"nearest_atoms_Å": {"O": [2.0, 2.01, 2.31], "Nb": [2.69]}, "largest_move_of_a_host_atom_Å": 0.54, "the_cell's_moment_μB": 0, "highest_filled_orbital": {"eV": 0.61, "percent_on_the_guest": 40}, "lowest_empty_orbital": {"eV": 3.1, "percent_on_the_guest": 1}}}}, "HSE06": {"moments_and_shares": "Hirshfeld's and Voronoi's, in our DFT code", "by_charge": {"+5": {"is_settled": false, "nearest_atoms_Å": {"O": [1.93, 1.96, 1.98, 1.98, 1.99, 1.99]}, "largest_move_of_a_host_atom_Å": 0.37, "the_cell's_moment_μB": 0, "highest_filled_orbital": {"eV": -0.14, "percent_on_the_guest": 1}, "lowest_empty_orbital": {"eV": 3.27, "percent_on_the_guest": 32}}, "+3": {"is_settled": false, "nearest_atoms_Å": {"O": [1.97, 1.98, 1.98, 2.01, 2.43]}, "largest_move_of_a_host_atom_Å": 0.27, "the_cell's_moment_μB": 0, "highest_filled_orbital": {"eV": 0.52, "percent_on_the_guest": 28}, "lowest_empty_orbital": {"eV": 3.62, "percent_on_the_guest": 31}}, "+1": {"is_settled": false, "nearest_atoms_Å": {"O": [2.01, 2.02, 2.35], "Nb": [2.72]}, "largest_move_of_a_host_atom_Å": 0.43, "the_cell's_moment_μB": 0, "highest_filled_orbital": {"eV": 0.74, "percent_on_the_guest": 39}, "lowest_empty_orbital": {"eV": 4.26, "percent_on_the_guest": 1}}}}, "DD-RSH-CAM": {"moments_and_shares": "Hirshfeld's and Voronoi's, in our DFT code", "by_charge": {"+5": {"is_settled": false, "nearest_atoms_Å": {"O": [1.92, 1.94, 1.97, 1.98, 1.98, 1.99]}, "largest_move_of_a_host_atom_Å": 0.36, "the_cell's_moment_μB": 0, "highest_filled_orbital": {"eV": -0.15, "percent_on_the_guest": 1}, "lowest_empty_orbital": {"eV": 4.15, "percent_on_the_guest": 31}}, "+3": {"is_settled": false, "nearest_atoms_Å": {"O": [1.96, 1.98, 1.99, 2.0, 2.44]}, "largest_move_of_a_host_atom_Å": 0.28, "the_cell's_moment_μB": 0, "highest_filled_orbital": {"eV": 0.47, "percent_on_the_guest": 26}, "lowest_empty_orbital": {"eV": 4.41, "percent_on_the_guest": 30}}, "+1": {"is_settled": false, "nearest_atoms_Å": {"O": [2.03, 2.03, 2.36], "Nb": [2.76]}, "largest_move_of_a_host_atom_Å": 0.4, "the_cell's_moment_μB": 0, "highest_filled_orbital": {"eV": 0.83, "percent_on_the_guest": 41}, "lowest_empty_orbital": {"eV": 5.03, "percent_on_the_guest": 1}}}}}, "structure": {"host": {"relaxed_in": "r²SCAN", "relaxed_by": "our DFT code", "cell": {"a": 12.795, "b": 4.893, "c": 5.577, "beta": 104.55}, "sites": [["Nb", "8f", 0.1403, 0.2423, 0.2512], ["O", "4e", 0, 0.1056, 0.25], ["O", "8f", 0.1099, 0.4453, 0.9734], ["O", "8f", 0.2055, 0.07, 0.6279]], "starting_structure": "a measured one from the Crystallography Open Database"}, "defect_in_r²SCAN": {"supercell_vectors_Å": [[6.397, -7.339, 0.03], [-7.823, -2.446, 5.362], [-4.971, -7.339, -5.421]], "the_16_nearest_atoms_from_the_guest_by_charge_Å": {"+5": [["O", -0.96, 1.51, 0.8], ["O", 0.05, -0.67, 1.87], ["O", -0.22, 0.87, -1.77], ["O", 0.71, -1.68, -0.78], ["O", 1.77, 0.79, 0.44], ["O", -1.82, -0.86, -0.08], ["Nb", -1.91, -0.03, 2.18], ["Nb", -1.05, 2.73, -0.83], ["Nb", 2.07, -0.06, 2.28], ["Nb", -1.12, -2.78, -0.81], ["O", 0.77, 3.19, -0.66], ["O", -1.3, -1.66, -2.74], ["O", -2.77, 1.57, -1.36], ["Nb", -0.32, -0.17, -3.46], ["O", 2.84, -1.62, 1.42], ["Nb", 2.55, -2.44, -0.66]], "+3": [["O", 0.65, -1.73, -0.72], ["O", -0.3, 0.94, -1.72], ["O", -1.04, 1.48, 0.85], ["O", -0.02, -0.68, 1.92], ["O", 1.98, 1.09, 0.8], ["O", -2.33, -0.98, 0.16], ["Nb", -1.28, -2.55, -0.6], ["Nb", -1.96, -0.03, 2.21], ["Nb", 1.92, 0.01, 2.3], ["Nb", -1.11, 2.71, -0.69], ["O", -1.45, -1.54, -2.57], ["O", 0.7, 3.22, -0.51], ["Nb", -0.39, -0.13, -3.39], ["O", -2.86, 1.58, -1.23], ["O", 2.46, 1.49, -2.0], ["Nb", 2.49, -2.41, -0.53]], "+1": [["O", 0.31, 1.87, 0.64], ["O", -0.86, -1.43, -1.13], ["O", 1.31, -1.15, 1.51], ["Nb", -0.89, -0.09, -2.54], ["O", 0.94, 0.58, -2.57], ["Nb", -1.62, 2.27, 0.27], ["O", 1.98, -1.66, -1.22], ["O", -2.64, 0.7, 0.93], ["O", -1.59, -1.69, 1.76], ["O", -1.91, 1.42, -1.82], ["O", -0.49, 0.55, 2.98], ["O", 3.02, 0.69, -0.39], ["Nb", 2.19, 2.34, 0.29], ["Nb", -1.61, -2.78, 0.28], ["Nb", 1.31, -0.11, 3.06], ["Nb", 2.01, -2.71, 0.29]]}}}, "notes": {"on all the methods": ["Charges from +5 to +1 were calculated, in a supercell of 70 atoms whose images lie 9.7 Å apart. There, at one mean-value k-point, away from Γ, VASP relaxed 167 defect structures with PBEsol, and then, with r²SCAN, the best at each charge that the defect held. A relaxation stops, often at its first step in the second functional, once it is predicted to gain under 4 meV more in the first or 8 meV in the second (16 after its first step), and that gain is counted. One that runs out of steps may have up to 50 meV left. The size correction (after Kumagai and Oba) uses a static permittivity of 17 to 58 by axis. Of the structures in PBEsol, 120 began from random places, at charges of +5, +4, +3, +2 and +1. An earlier best structure at each such charge was also relaxed further in PBEsol, towards a tolerance of 0.2 meV. Where PBEsol left other forms near the best there, the lowest few were relaxed in r²SCAN too. Last, six in PBEsol began from the best structure of a nearby charge. That stage found no clearly lower state that is counted.", "No charge more positive than +5 was calculated, though it may reach one, so a level may be missing, and the formation energy too high.", "Only its likeliest places and some random ones were calculated, so a lower one may have been missed.", "A guest that takes a host atom's site, and leaves that atom between the others, can count as this defect too, but the search often misses such forms. The values aren't compared with those of the two as separate defects, which may cost less.", "Only the nearest neighbours are listed, so longer bonds may be left out.", "Every value leaves out spin–orbit coupling, which in r²SCAN hardly changes the host's gap. It is strong in the 5d shell of Au, so any level or spin that involves that shell is less sure.", "The host was relaxed with its symmetry kept. On a coarser k-mesh that both codes took, VASP's gap with the supercell's PAW files differs from our DFT code's in HSE06 by −0.085 eV (−2.1%), and in DD-RSH-CAM by −0.088 eV (−1.8%). The conduction-band bottom is set by our DFT code's gap, so depths below it from VASP's cells would change by as much against VASP's own.", "DD-RSH-CAM's share of exact exchange comes from the electronic permittivity in r²SCAN, and wasn't made self-consistent. Fitted to the screening in the random-phase approximation on r²SCAN's bands, its inverse range is 1.41 Å⁻¹.", "The search can still miss a lower structure. In 91 settled defects of a random sample, twelve further random starting structures at each charge that they held lowered the least energy at some Fermi level by over 0.1 eV in 11, in r²SCAN's first supercell. The median of those falls was 0.4 eV (17% of the gap), and the largest 1.9 eV. Counting unstable charges too, 27 of 424 states fell by over 0.1 eV. This record's search had one more round than was tested there, and how often that still misses a structure wasn't measured.", "To scale any error here, 0.1 eV is 2.5% of this crystal's gap in HSE06. The tests and other runs of ours that the methods' notes cite mostly used earlier builds of the programs."], "on r²SCAN": ["Aligned by the mean electrostatic potential, HSE06's valence-band top lies 0.70 eV below r²SCAN's, and its conduction-band bottom 0.35 eV above r²SCAN's, whose gap is 3.01 eV with the supercell's settings. Unless it is said below, a deep level stays put while those edges move, so its depth changes by that edge's shift.", "With r²SCAN, VASP also relaxed the states that are stable or nearly so in a larger supercell, of 168 atoms whose images lie 12.8 Å apart, and corrected them likewise. That changed their energies by +0.42 eV at +5, +0.17 eV at +4, −0.01 eV at +3, −0.09 eV at +2 and −0.04 eV at +1. The results include those changes, while the structures and the relaxation that follows a capture are the first cell's. Any other charge takes the change of the nearest one that was repeated. Counting from the valence-band top, the first cell alone gave (+5/+3) at 1.71 eV; (+3/+1) at 1.87 eV; (+1/0) not settled. A still larger cell might move (+5/+3) by up to as much again, either way.", "The level (+5/+3) takes more than one electron at once, but there the charge +4 lies 0.10 eV higher, so near that a negative U isn't shown. The level (+3/+1) takes more than one electron at once (negative U), and there the charge +2 lies 0.36 eV higher. It isn't known whether the defect can turn negative.", "At a charge of +3, it has 5 O at 1.98 to 2.40 Å. At a charge of +1, it has 3 O at 2.00 to 2.31 Å. At a charge of +5, it has 6 O at 1.96 to 2.02 Å.", "At a charge of +2 the defect can capture a hole from the valence-band top, which frees 2.22 eV. The atoms then move, by 3.1 amu^½ Å in mass-weighted distance, and give 1.22 eV to phonons, so the emission peaks at 1.00 eV. Of that relaxation, 0.36 eV is the correction for the cell's size, mostly for the ions' polarisation beyond it. The motion and its forces are only those within the cell. By the forces that set off that motion, the phonons' mean energy is 49 meV, and so the Huang–Rhys factor is 25. That makes the band 0.57 eV wide at half its height in the cold, and 0.67 eV at 300 K. The two states' parabolas cross 0.21 eV up, which is the classical barrier to capture without light. Any error in HSE06's gap passes into these energies. This capture is at the level (+3/+2), 2.22 eV above the valence-band top and 1.84 eV below the conduction-band bottom. That isn't among the levels above, since the state at a charge of +2 misses being stable by 0.36 eV where it comes nearest. In that state, with one unpaired electron and 45% of the atoms' spin on one Au, it has 5 O at 2.03 to 2.30 Å. Stiff modes rule the phonons' mean energy, so the Huang–Rhys factor is a lower bound. This isn't the light of a transition within Au's own d or f shells, which wasn't calculated. The hole is taken from its band's edge, though by this method it first traps itself in this crystal, by 0.42 eV, which would lower the zero-phonon line by as much. In our tests of an earlier version of this method in GaN, emission peaks were 0.15 to 0.9 eV too low, or 4 to 26% of its gap.", "Where Au has a partly filled d or f shell, its levels are less sure, since r²SCAN misplaces such a shell. At a charge of +5 the correction for the cell's size is 2.2 eV. It takes the charge as a point, and hasn't been tested here at so high a charge, so what rests on that state is less sure than usual.", "These further numbers aren't settled. With a calculated band mass of 1.2 free-electron masses, a hydrogen-like model would bind the electron at a charge of 0 by roughly 0.017 eV.", "No charge more negative than +1 was calculated. The defect may rearrange again to take more carriers, so which of those are stable isn't known.", "These numbers aren't settled, and are only for information. With the Fermi level at the valence-band top, the formation energy came out at 4.35 eV or less at a charge of 0. A bound isn't a run's energy, but that of the next charge with a weakly bound carrier added.", "With the Fermi level less than 1.28 eV above the valence-band top its energy is below zero, so it would form until it had pushed the Fermi level back.", "The size correction reaches 2.2 eV in the first supercell, so the energy at a charge of +5 and +4 is less sure. In such a compound of Nb, HSE06's gap may be too wide as well as too narrow, and the levels' depths err with it. The edges' error also passes into the formation energies of charged states, and of those with a shallow or localised carrier.", "The chemical potentials rest on energies at 0 K in r²SCAN, by our DFT code, of the elements, the host and any competing phases, each relaxed within its symmetry and searched for lower magnetic states in small cells. Those phases were picked from lists of known and predicted crystals by earlier calculations and learned potentials' estimates, so one may have been missed. Unmeasured cells that seem to be only the host with a little of the guest weren't counted."], "on HSE06": ["Our DFT code then relaxed the perfect cell and five of the defect's structures in HSE06, on the same lattice. The perfect cell's atoms moved by up to 0.11 Å, which gained 1.05 eV, and the defect's structures were given the same moves beforehand. The valence-band top and the gap of 4.08 eV are HSE06's by our DFT code for the crystal's own cell, whose atoms were relaxed likewise, but on a k-mesh and with its symmetry kept. That widened the gap by 0.02 eV.", "The study in r²SCAN has these doubts. No charge more negative than +1 was calculated. The defect may rearrange again to take more carriers, so which of those are stable isn't known. The hybrid started only from its structures, so a level beside a charge of 0 isn't settled here either.", "At each structure's end our DFT code searched for a lower electronic state, with the net spin free. The atoms were held in that search, so it can miss a state that is lower only once they have moved. For the states that count it found none more than 0.03 eV lower.", "With r²SCAN, VASP also relaxed the states that are stable or nearly so in a larger supercell, of 168 atoms whose images lie 12.8 Å apart, and corrected them likewise. That changed their energies by +0.42 eV at +5, +0.17 eV at +4, −0.01 eV at +3, −0.09 eV at +2 and −0.04 eV at +1. HSE06 wasn't run in that cell, and its energies at those charges are given the same changes. A still larger cell might move a level by up to as much again, either way. Any other charge takes the change of the nearest one that was repeated.", "As the Fermi level rises through the gap, the defect's charge seems to go from +5 to +3, then +1, then 0. (+5/+3) lies 1.32 eV above the valence-band top and 2.76 eV below the conduction-band bottom. It takes more than one electron at once (negative U), and there the charge +4 lies 0.18 eV higher. (+3/+1) lies 1.84 eV above the valence-band top and 2.24 eV below the conduction-band bottom. It takes more than one electron at once (negative U), and there the charge +2 lies 0.31 eV higher. (+1/0) isn't settled: at a charge of 0, its electron might trap itself in so polar a crystal, and no distortion that would trap it was calculated. It isn't known whether the defect can turn negative.", "Counting from the valence-band top, the study from r²SCAN's energies, in HSE06's gap of 4.06 eV on r²SCAN's structure, has (+5/+3) at 1.49 eV; (+3/+1) at 1.86 eV; (+1/0) not settled. Not all of that study's levels are settled.", "At a charge of +3, it has 4 O at 1.97 to 2.01 Å. At a charge of +5, it has 6 O at 1.93 to 1.99 Å. At a charge of +1, it has 3 O at 2.01 to 2.35 Å.", "The defect's own relaxation in HSE06 gained 0.30 eV at +5, 0.22 eV at +4, 0.21 eV at +3, 0.13 eV at +2 and 0.19 eV at +1.", "The following capture's numbers are only for information, and aren't settled, since one of its two states isn't counted as stable. At a charge of +2 the defect can capture a hole from the valence-band top, which frees 2.15 eV. The atoms then move, by 3.3 amu^½ Å in mass-weighted distance, and give 1.46 eV to phonons, so the emission peaks at 0.69 eV. Of that relaxation, 0.39 eV is the correction for the cell's size, mostly for the ions' polarisation beyond it. The motion and its forces are only those within the cell. By the forces that set off that motion, the phonons' mean energy is 53 meV, and so the Huang–Rhys factor is 27. That makes the band 0.66 eV wide at half its height in the cold, and 0.75 eV at 300 K. The two states' parabolas cross 0.08 eV up, which is the classical barrier to capture without light. Any error in HSE06's gap passes into these energies. This capture is at the level (+3/+2), 2.15 eV above the valence-band top and 1.93 eV below the conduction-band bottom. That isn't among the levels above, since the state at a charge of +2 misses being stable by 0.31 eV where it comes nearest. In that state, with one unpaired electron and 49% of the atoms' spin on one Au, it has 5 O at 2.04 to 2.33 Å.", "Where Au has a partly filled d or f shell, its levels are less sure, since its starting structures and spins come from semilocal functionals, and a hybrid too can misplace such a shell. At a charge of +5 the correction for the cell's size is 0.4 eV. It takes the charge as a point, and hasn't been tested here at so high a charge, so what rests on that state is less sure than usual.", "In such a compound of Nb, HSE06's gap may be too wide as well as too narrow, and the levels' depths err with it."], "on DD-RSH-CAM": ["Our DFT code then relaxed the perfect cell and five of the defect's structures in DD-RSH-CAM, on the same lattice. The perfect cell's atoms moved by up to 0.15 Å, which gained 1.88 eV, and the defect's structures were given the same moves beforehand. The valence-band top and the gap of 4.82 eV are DD-RSH-CAM's by our DFT code for the crystal's own cell, whose atoms were relaxed likewise, but on a k-mesh and with its symmetry kept. That hardly changed the gap. DD-RSH-CAM's share of exact exchange falls from 100% at short range to 18% at long range, which is the inverse of the crystal's electronic permittivity, and is half way between at 0.3 Å. Where a band edge is made of d levels whose shell isn't full, DD-RSH-CAM's gap can be far too wide: by 1 to 3 eV in the monoxides from MnO to NiO (Liu et al., 2020, J. Phys.: Condens. Matter 32, 015502). In our tests it is 0.7 eV too wide in TiO₂, whose shell is empty, and in LiCoO₂, whose cobalt has no moment, it is 6.5 eV where HSE06 gives 4.2.", "The study in r²SCAN has these doubts. No charge more negative than +1 was calculated. The defect may rearrange again to take more carriers, so which of those are stable isn't known. The hybrid started only from its structures, so a level beside a charge of 0 isn't settled here either.", "At each structure's end our DFT code searched for a lower electronic state, with the net spin free. The atoms were held in that search, so it can miss a state that is lower only once they have moved. For the states that count it found none more than 0.03 eV lower.", "With r²SCAN, VASP also relaxed the states that are stable or nearly so in a larger supercell, of 168 atoms whose images lie 12.8 Å apart, and corrected them likewise. That changed their energies by +0.42 eV at +5, +0.17 eV at +4, −0.01 eV at +3, −0.09 eV at +2 and −0.04 eV at +1. DD-RSH-CAM wasn't run in that cell, and its energies at those charges are given the same changes. A still larger cell might move a level by up to as much again, either way. Any other charge takes the change of the nearest one that was repeated.", "As the Fermi level rises through the gap, the defect's charge seems to go from +5 to +3, then +1, then 0. (+5/+3) lies 1.73 eV above the valence-band top and 3.09 eV below the conduction-band bottom. It takes more than one electron at once (negative U), and there the charge +4 lies 0.12 eV higher. (+3/+1) lies 2.28 eV above the valence-band top and 2.54 eV below the conduction-band bottom. It takes more than one electron at once (negative U), and there the charge +2 lies 0.20 eV higher. (+1/0) isn't settled: at a charge of 0, its electron might trap itself in so polar a crystal, and no distortion that would trap it was calculated. It isn't known whether the defect can turn negative.", "Counting from the valence-band top, the study from r²SCAN's energies, in HSE06's gap of 4.1 eV, has (+5/+3) at 1.49 eV; (+3/+1) at 1.86 eV; (+1/0) not settled. That puts (+5/+3) 2.57 eV and (+3/+1) 2.21 eV below HSE06's conduction-band bottom. Not all of that study's levels are settled.", "At a charge of +3, it has 4 O at 1.96 to 2.00 Å. At a charge of +5, it has 6 O at 1.92 to 1.99 Å. At a charge of +1, it has 3 O at 2.03 to 2.36 Å.", "The defect's own relaxation in DD-RSH-CAM gained 0.54 eV at +5, 0.40 eV at +4, 0.38 eV at +3, 0.23 eV at +2 and 0.32 eV at +1.", "The following capture's numbers are only for information, and aren't settled, since one of its two states isn't counted as stable. At a charge of +2 the defect can capture a hole from the valence-band top, which frees 2.48 eV. The atoms then move, by 3.3 amu^½ Å in mass-weighted distance, and give 1.54 eV to phonons, so the emission peaks at 0.95 eV. Of that relaxation, 0.38 eV is the correction for the cell's size, mostly for the ions' polarisation beyond it. The motion and its forces are only those within the cell. By the forces that set off that motion, the phonons' mean energy is 55 meV, and so the Huang–Rhys factor is 28. That makes the band 0.68 eV wide at half its height in the cold, and 0.77 eV at 300 K. The two states' parabolas cross 0.15 eV up, which is the classical barrier to capture without light. Any error in DD-RSH-CAM's gap passes into these energies. This capture is at the level (+3/+2), 2.48 eV above the valence-band top and 2.33 eV below the conduction-band bottom. That isn't among the levels above, since the state at a charge of +2 misses being stable by 0.20 eV where it comes nearest. In that state, with one unpaired electron and 48% of the atoms' spin on one Au, it has 5 O at 2.05 to 2.34 Å.", "Where Au has a partly filled d or f shell, its levels are less sure, since its starting structures and spins come from semilocal functionals, and a hybrid too can misplace such a shell. At a charge of +5 the correction for the cell's size is 0.4 eV. It takes the charge as a point, and hasn't been tested here at so high a charge, so what rests on that state is less sure than usual."]}, "run_times": ["HSE06 single point, with a search for lower states, in our DFT code, 2 runs (70 to 71 atoms): 173 to 276 s each on 8 vCPUs (AMD EPYC).", "HSE06 relaxation, with a search for lower states, in our DFT code, 6 runs (70 to 71 atoms): 216 to 1,518 s each on 8 vCPUs (AMD EPYC, Intel Xeon).", "HSE06 band edges of the host in our DFT code (14 atoms): 23 s on 16 vCPUs (AMD EPYC).", "HSE06 relaxation of the host's own cell in our DFT code (14 atoms): 71 s on 8 vCPUs (AMD EPYC).", "HSE06 band edges of the host in our DFT code (14 atoms): 105 s on 8 vCPUs (Intel Xeon).", "DD-RSH-CAM single point, with a search for lower states, in our DFT code, 2 runs (70 to 71 atoms): 458 to 654 s each on 8 vCPUs (AMD EPYC, Intel Xeon).", "DD-RSH-CAM relaxation, with a search for lower states, in our DFT code, 6 runs (70 to 71 atoms): 336 to 3,882 s each on 8 vCPUs (AMD EPYC, Intel Xeon).", "DD-RSH-CAM band edges of the host in our DFT code (14 atoms): 26 s on 16 vCPUs (AMD EPYC).", "DD-RSH-CAM relaxation of the host's own cell in our DFT code (14 atoms): 243 s on 8 vCPUs (Intel Xeon).", "DD-RSH-CAM band edges of the host in our DFT code (14 atoms): 176 s on 8 vCPUs (Intel Xeon).", "HSE06 single point of a reference in our DFT code (1 atoms): 15 s on 8 vCPUs (AMD EPYC).", "r²SCAN single point, with a search for lower states, in our DFT code, 4 runs (70 to 71 atoms): 46 to 100 s each on 8 vCPUs (Intel Xeon).", "r²SCAN single point of a reference in our DFT code (1 atoms): 7 s on 8 vCPUs (Intel Xeon).", "G₀W₀ of the host in our DFT code (14 atoms): 17 s on 16 vCPUs (AMD EPYC).", "G₀W₀ of a doped supercell in our DFT code, 3 runs (71 atoms): 65 to 187 s each on 16 vCPUs (AMD EPYC, Intel Xeon)."]}